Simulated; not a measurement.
{"subject": "Si with As on 1.56% of the Si sites (7.7×10²⁰ cm⁻³)", "series": ["Dopants on 1.56% of the Si sites of Si (7.7×10²⁰ cm⁻³)", "As in Si"], "host": {"name": "Si", "space_group": "Fd-3m", "conventional_vectors_ang": {"a": [5.444, 0.0, 0.0], "b": [0.0, 5.444, 0.0], "c": [0.0, 0.0, 5.444]}, "about": "Its lattice was relaxed beforehand in our DFT code, with r²SCAN.", "conduction_edge_at": "0.83 of the way from Γ to X", "valence_edge_at": "Γ"}, "cell": {"about": "One neutral dopant in a periodic cell with the undoped lattice, so the dopants form an ordered array, all of them substitutional, with no pairs, clusters or compensating defects. It doesn't show whether so much can be dissolved, or how much of it would be active in a real sample. In particular, one neutral dopant can't form a negative DX centre by taking another's electron.", "formula": "Si63As", "nearest_dopants_apart_ang": 10.9, "vectors_ang": [[10.889, 0.0, 0.0], [0.0, 10.889, 0.0], [0.0, 0.0, 10.889]]}, "structure": {"method": "r²SCAN in VASP 6.6.1 (our patched build), on a k-mesh of 3×3×3, through Γ, with our own optimiser. PBEsol first relaxed 6 starts with no symmetry in a cell of 64 atoms: the dopant on its site, with its neighbours moved out or in, with a bond broken in either of two ways, and shaken. r²SCAN then relaxed the lowest few there, each with the symmetry that it nearly had, and the best once more with no symmetry and a bond stretched. A form with less symmetry is taken only if it's lower by about 0.03 eV. In r²SCAN, a dopant whose valence differs from the replaced atom's began with a moment, and unless one is given lost it, or was lower without it. A hybrid's own relaxation, which wasn't run, might trap a carrier that this leaves free.", "site": "Si site, beside 4 Si", "point_group": "-43m", "keeps_the_site's_symmetry": true, "dopant's_move_ang": 0.0, "bonds_ang": ["Si 2.425", "Si 2.425", "Si 2.425", "Si 2.425"], "the_replaced_atom's_bonds_ang": ["Si 2.357", "Si 2.357", "Si 2.357", "Si 2.357"], "atoms_near_the_dopant_ang": ["As 0.000 0.000 0.000", "Si -1.400 -1.400 -1.400", "Si -1.400 1.400 1.400", "Si 1.400 -1.400 1.400", "Si 1.400 1.400 -1.400", "Si 0.015 2.730 2.730", "Si -0.015 2.730 -2.730", "Si -0.015 -2.730 2.730", "Si 0.015 -2.730 -2.730", "Si 2.730 0.015 2.730", "Si 2.730 -0.015 -2.730", "Si 2.730 2.730 0.015", "Si 2.730 -2.730 -0.015", "Si -2.730 -0.015 2.730", "Si -2.730 0.015 -2.730", "Si -2.730 2.730 -0.015", "Si -2.730 -2.730 0.015"]}, "lattice_strain": {"method": "r²SCAN in VASP 6.6.1 (our patched build): the doped cell's stress, less the undoped cell's and corrected for the plane waves' cutoff and the forces left on its atoms, over the host's stiffness. This is the strain that would free the cell, to first order, averaged over the dopant's orientations. It includes the free carriers' own effect. The bands below are at the undoped lattice, and the gap's further change is the undoped host's under this strain, in r²SCAN.", "known_error": "Against measured lattices, for 17 dopants in Si, Ge, diamond, GaAs, GaSb and two oxides, the median error in the strain over the dopants' density was 0.25 Å³, or 9%, with every sign right, which passed our check. In those oxides, Nb's in SrTiO₃ was 1% too large, and Sn's in In₂O₃ 37% too small. It has no layered host.", "mean_linear_strain_percent": -0.001, "linear_strain_over_the_dopants'_density_ang3": -0.02, "gap's_further_change_eV": 0.0}, "bands": {"method": "Each method is a self-consistent run in VASP 6.6.1 (our patched build) on the structure above, with a Gaussian smearing of 0.08 eV and no spin–orbit coupling. Our own script unfolds its orbitals by projecting them on the host's Bloch states. A doped cell's band edge is where most of the weight of the host's edge state has gone, so the dopant's own states may lie in the gap beyond it. Where the dopant splits degenerate states, an edge or valley is the mean of those that fold onto one k-point of the cell. Changes are from the same cell with no dopant, and an edge's own shift is against the mean potential at the cores of the host's atoms beyond the dopant's neighbours. A share on an atom is that of the weight within all the atoms' spheres. Carriers count as free where over half of their orbital (or 35%, if that gives a whole number of them) lies on the host's few states nearest the edge, or nearly all on its nearest dozen, and the edge itself holds some. Two filled orbitals that share one such state evenly count as one. The plane waves reach 330 eV, with the PAW files As_GW and Si_GW. The undoped host's Fermi surface for that many carriers comes from fine k-meshes of its primitive cell, in the same method, at 0 K, and gives the rigid bands' values. The unfolded band's shift and slope at 4 pairs of k-points then give the values with the dopant, and those with the same carriers in a uniform background in its place. Those points lie away from the array's Bragg planes, on HSE06's surface for the nearest of 0.5, 1, 2 or 3 carriers in the cell. An ordered array also slows an orbital just by mixing in the host's states that it folds nearby, as a random alloy wouldn't. So the slope is divided by that which the same mixture of up to 14 of the nearest would have in the rigid bands. The Fermi level and the edges keep the array's repulsion between those states, except among nearly level ones, whose mean is taken. The optical mass is ne²/ε₀ωp², with ωp unscreened, so a measured plasma edge lies lower by about √ε∞. It has no enhancement by phonons. None of these functionals has the carriers' dynamical screening, which narrows a real doped crystal's gap, and only the hybrid has part of their exchange. The array folds host states near the conduction edge onto each other, and the dopant's self-consistent potential mixes them. The scattering potential is the root-mean-square matrix element between those that first become nearly level, about 0.04 eV from the edge and 0.58 Å⁻¹ apart, times the cell's volume. Where a second band is nearly level at the same wavevector, the mean includes the element with it too, which may be zero by symmetry. In the Born approximation the rate of scattering between them goes as its square. It isn't a mobility, and says nothing of scattering between other states. It's left out where the dopant mixes them strongly with further levels.", "known_error": "The masses missed our check against measured plasma energies: for 10 pairs of host and dopant, HSE06's median error was 32%, and the meta-GGAs' 19 to 34%. In HSE06, Mo in In₂O₃ got no mass, and counts as a miss. P in Ge was within 1%, Sn in In₂O₃ about 10% too light, C in GaAs 45% too heavy, and Nb in SrTiO₃ 65% too light. Two labs' masses for Al in ZnO themselves differ by a factor of 1.8. The rise of the absorption edge, or of the Fermi level over the valence edge, missed our check: for 10 donors in oxides and GaN, HSE06's was always above the measured one, by a median of 0.24 eV, or 82%, and the meta-GGAs' by 0.23 to 0.29 eV. It had the right order in 39 of the 41 pairs of one lab's samples that differ by over 0.05 eV. The gap's narrowing by carriers missed our check: for Si in β-Ga₂O₃ and Zn in GaAs, HSE06 gave only about 12% of that inferred from measurements, and the meta-GGAs about 5%. In our tests on F in ZnO and Al in Si, a cutoff of 620 eV with finer grids moved the meta-GGAs' change of gap, Fermi level and mass by at most 1%. For Al in 54 atoms of Si, a finer k-mesh moved HSE06's by 3%, 1% and under 1%. The array's shape matters. For 147 dopants in two shapes of cell, scaled to one concentration, r²SCAN's change of gap differed by a median of 0.012 eV (28% of it), and for one in ten by over 0.04 eV, or more than its own size. Between two shapes of cell, for 120 donors and acceptors in r²SCAN, the dopant's effect on the Fermi level differed by a median of 0.006 eV (2% of its depth), and for one in ten by over 0.04 eV (9%). Its effect on the mass differed by under 4% of the mass for nine in ten.", "HSE06, a screened hybrid": {"k_mesh": "2×2×2, shifted off Γ", "spin": "It was run without spin.", "outcome": "Each dopant gives 1 free electron to the host's conduction band, or 7.7×10²⁰ cm⁻³.", "undoped_gap_eV": 1.142, "gap_change_eV": -0.028, "conduction_edge": {"shift_eV": -0.076, "weight_kept_percent": 94, "on_the_dopant_percent": 4.3}, "valence_edge": {"shift_eV": -0.048, "weight_kept_percent": 99, "on_the_dopant_percent": 1.6}, "free_electrons": {"with_the_dopant": {"fermi_level_above_the_conduction_edge_eV": 0.23, "fermi_level_above_the_valence_edge_eV": 1.344, "optical_mass_in_electron_masses": 0.353, "unscreened_plasma_energy_eV": 1.74}, "undoped_in_a_uniform_background": {"gap_change_eV": -0.024, "fermi_level_above_the_conduction_edge_eV": 0.245, "optical_mass_in_electron_masses": 0.348, "unscreened_plasma_energy_eV": 1.75}, "undoped_with_rigid_bands": {"fermi_level_above_the_conduction_edge_eV": 0.243, "optical_mass_in_electron_masses": 0.35, "unscreened_plasma_energy_eV": 1.75, "states_at_the_fermi_level_per_eV_cm3": 5.8e+21}}, "band_at_the_fermi_surface": {"slope_over_the_undoped_band's": 0.99, "at_each_pair_of_k_points": [0.98, 0.97, 1.01, 0.99], "with_only_the_seven_nearest_put_down_to_the_array": 0.98, "with_the_array's_own_slowing": 0.88, "weight_kept_percent": 81, "on_the_dopant_percent": 5.8, "mostly_in_its_shell": "s", "on_the_replaced_atom_when_undoped_percent": 1.6}, "scattering_potential_for_electrons_eV_ang3": 27.0}, "r²SCAN, a meta-GGA": {"k_mesh": "6×6×6, shifted off Γ", "spin": "It was run without spin.", "outcome": "Each dopant gives 1 free electron to the host's conduction band, or 7.7×10²⁰ cm⁻³.", "undoped_gap_eV": 0.779, "gap_change_eV": -0.013, "conduction_edge": {"shift_eV": -0.065, "weight_kept_percent": 94, "on_the_dopant_percent": 4.2}, "valence_edge": {"shift_eV": -0.052, "weight_kept_percent": 99, "on_the_dopant_percent": 1.6}, "free_electrons": {"with_the_dopant": {"fermi_level_above_the_conduction_edge_eV": 0.224, "fermi_level_above_the_valence_edge_eV": 0.99, "optical_mass_in_electron_masses": 0.366, "unscreened_plasma_energy_eV": 1.71}, "undoped_in_a_uniform_background": {"gap_change_eV": -0.008, "fermi_level_above_the_conduction_edge_eV": 0.237, "optical_mass_in_electron_masses": 0.358, "unscreened_plasma_energy_eV": 1.73}, "undoped_with_rigid_bands": {"fermi_level_above_the_conduction_edge_eV": 0.237, "optical_mass_in_electron_masses": 0.358, "unscreened_plasma_energy_eV": 1.73, "states_at_the_fermi_level_per_eV_cm3": 6e+21}, "rigid_bands'_change_with_spin_orbit_coupling": {"fermi_level's_depth_eV": 0.0, "optical_mass_percent": 0}}, "band_at_the_fermi_surface": {"slope_over_the_undoped_band's": 0.98, "at_each_pair_of_k_points": [0.96, 0.96, 1.0, 0.98], "with_only_the_seven_nearest_put_down_to_the_array": 0.97, "with_the_array's_own_slowing": 0.88, "weight_kept_percent": 82, "on_the_dopant_percent": 5.7, "mostly_in_its_shell": "s", "on_the_replaced_atom_when_undoped_percent": 1.6}, "scattering_potential_for_electrons_eV_ang3": 24.0}, "TASK, a meta-GGA made for band gaps": {"k_mesh": "6×6×6, shifted off Γ", "spin": "It was run without spin.", "outcome": "Each dopant gives 1 free electron to the host's conduction band, or 7.7×10²⁰ cm⁻³.", "undoped_gap_eV": 1.024, "gap_change_eV": -0.025, "conduction_edge": {"shift_eV": -0.082, "weight_kept_percent": 91, "on_the_dopant_percent": 4.5}, "valence_edge": {"shift_eV": -0.057, "weight_kept_percent": 99, "on_the_dopant_percent": 1.6}, "free_electrons": {"with_the_dopant": {"fermi_level_above_the_conduction_edge_eV": 0.231, "fermi_level_above_the_valence_edge_eV": 1.231, "optical_mass_in_electron_masses": 0.355, "unscreened_plasma_energy_eV": 1.73}, "undoped_in_a_uniform_background": {"gap_change_eV": -0.018, "fermi_level_above_the_conduction_edge_eV": 0.248, "optical_mass_in_electron_masses": 0.345, "unscreened_plasma_energy_eV": 1.76}, "undoped_with_rigid_bands": {"fermi_level_above_the_conduction_edge_eV": 0.247, "optical_mass_in_electron_masses": 0.346, "unscreened_plasma_energy_eV": 1.76, "states_at_the_fermi_level_per_eV_cm3": 5.8e+21}}, "band_at_the_fermi_surface": {"slope_over_the_undoped_band's": 0.97, "at_each_pair_of_k_points": [0.95, 0.95, 1.0, 0.98], "with_only_the_seven_nearest_put_down_to_the_array": 0.97, "with_the_array's_own_slowing": 0.87, "weight_kept_percent": 78, "on_the_dopant_percent": 6.0, "mostly_in_its_shell": "s", "on_the_replaced_atom_when_undoped_percent": 1.6}, "scattering_potential_for_electrons_eV_ang3": 31.0}, "LAK, a meta-GGA made for gaps and bonding": {"k_mesh": "6×6×6, shifted off Γ", "spin": "It was run without spin.", "outcome": "Each dopant gives 1 free electron to the host's conduction band, or 7.7×10²⁰ cm⁻³.", "undoped_gap_eV": 1.137, "gap_change_eV": -0.016, "conduction_edge": {"shift_eV": -0.07, "weight_kept_percent": 93, "on_the_dopant_percent": 4.5}, "valence_edge": {"shift_eV": -0.054, "weight_kept_percent": 99, "on_the_dopant_percent": 1.5}, "free_electrons": {"with_the_dopant": {"fermi_level_above_the_conduction_edge_eV": 0.218, "fermi_level_above_the_valence_edge_eV": 1.339, "optical_mass_in_electron_masses": 0.384, "unscreened_plasma_energy_eV": 1.67}, "undoped_in_a_uniform_background": {"gap_change_eV": -0.004, "fermi_level_above_the_conduction_edge_eV": 0.233, "optical_mass_in_electron_masses": 0.372, "unscreened_plasma_energy_eV": 1.69}, "undoped_with_rigid_bands": {"fermi_level_above_the_conduction_edge_eV": 0.233, "optical_mass_in_electron_masses": 0.372, "unscreened_plasma_energy_eV": 1.69, "states_at_the_fermi_level_per_eV_cm3": 6.1e+21}}, "band_at_the_fermi_surface": {"slope_over_the_undoped_band's": 0.97, "at_each_pair_of_k_points": [0.95, 0.95, 0.99, 0.97], "with_only_the_seven_nearest_put_down_to_the_array": 0.96, "with_the_array's_own_slowing": 0.88, "weight_kept_percent": 80, "on_the_dopant_percent": 6.2, "mostly_in_its_shell": "s", "on_the_replaced_atom_when_undoped_percent": 1.6}, "scattering_potential_for_electrons_eV_ang3": 25.0}, "agreement": "The methods agree on the number of free carriers. At the undoped lattice the gap narrows in HSE06, r²SCAN, TASK and LAK. Against the rigid bands', the optical mass changes by no more than 8% in HSE06, r²SCAN, TASK and LAK."}, "run_times": ["PBEsol relaxation of a doped cell in VASP, 6 runs (64 atoms): 172 to 316 s each on 8 vCPUs (AMD EPYC, Intel Xeon).", "r²SCAN relaxation of a doped cell in VASP (64 atoms): 410 s on 16 vCPUs (Intel Xeon).", "r²SCAN relaxation of a doped cell in VASP (64 atoms): 964 s on 32 vCPUs (AMD EPYC).", "r²SCAN bands of the doped cell in VASP (64 atoms): 477 s on 16 vCPUs (AMD EPYC).", "r²SCAN stress of the doped cell in VASP (64 atoms): 626 s on 16 vCPUs (AMD EPYC).", "r²SCAN stress of the undoped cell in VASP (64 atoms): 514 s on 16 vCPUs (AMD EPYC).", "r²SCAN bands of the undoped cell in VASP (64 atoms): 481 s on 16 vCPUs (AMD EPYC).", "r²SCAN bands of the undoped cell with carriers in a uniform background in VASP (64 atoms): 470 s on 16 vCPUs (AMD EPYC).", "TASK bands of the doped cell in VASP (64 atoms): 542 s on 16 vCPUs (Intel Xeon).", "TASK bands of the undoped cell in VASP (64 atoms): 589 s on 16 vCPUs (AMD EPYC).", "TASK bands of the undoped cell with carriers in a uniform background in VASP (64 atoms): 476 s on 16 vCPUs (AMD EPYC).", "LAK bands of the doped cell in VASP (64 atoms): 518 s on 16 vCPUs (AMD EPYC).", "LAK bands of the undoped cell in VASP (64 atoms): 493 s on 16 vCPUs (AMD EPYC).", "LAK bands of the undoped cell with carriers in a uniform background in VASP (64 atoms): 545 s on 16 vCPUs (AMD EPYC).", "HSE06 bands of the doped cell in VASP (64 atoms): 1,455 s on 32 vCPUs (AMD EPYC).", "HSE06 bands of the undoped cell in VASP (64 atoms): 1,150 s on 32 vCPUs (AMD EPYC).", "HSE06 bands of the undoped cell with carriers in a uniform background in VASP (64 atoms): 1,272 s on 32 vCPUs (AMD EPYC)."]}